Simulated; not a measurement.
{"formula": "BaFe2As2", "space_group": "I4/mmm", "property": "shifts of the vibrations at Γ with pressure", "method": {"name": "harmonic modes at Γ, from force constants by displacements in r²SCAN, in cells with 2% less and more volume, with the shape and atoms relaxed, in the same magnetic order", "program": "The DFT code, with our own scripts for the modes and their slopes", "known_error": "In our only test on a metal, Sb, the slope was nearly twice the measured one, while in 14 insulators without moments, half of 62 measured slopes, all under 10 cm⁻¹ per GPa, were met within 0.4."}, "notes": ["A Grüneisen parameter is −d ln ν/d ln V, and a slope is that times the frequency over the bulk modulus, both at zero pressure and 0 K.", "In our tests, two codes' Grüneisen parameters differed by up to 0.15 for lines above 170 cm⁻¹, and mostly by up to 0.4 for those from 90 to 150, and none under 90 was compared. For a line near 90 cm⁻¹ that pressure softens fast, they were −5.9 and −4.4.", "In our tests on 20 non-magnetic metals in r²SCAN, 1.5 times the k-points along each axis changed the highest line's Grüneisen parameter by 3% or less in 18, and by 10 and 14% in the other two.", "The magnetic order lowers the symmetry, and so splits some lines. Their means are given.", "The k-points can move a metal's low modes far: in our tests a denser mesh raised one by half in one metal, and made a large imaginary one real in another.", "The remaining notes are on the crystal's structure and ground state.", "In square sheets of Fe in tetrahedra, r²SCAN gives moments that are too large, and often a gap. Real crystals with such sheets are mostly metals, with smaller moments or, as in FeSe and LiFeAs, no magnetic order.", "r²SCAN can give a metal moments that are too large, or that the real one lacks, and can choose the wrong order."], "caution": "Some of these results are doubtful; see the notes after them.", "structure": {"cell": {"a": 4.039, "c": 13.194}, "sites": [["Ba", "2a", 0, 0, 0], ["Fe", "4d", 0, 0.5, 0.25], ["As", "4e", 0, 0, 0.3546]], "relaxed_in": "r²SCAN", "starting_structure": "a measured one from the Crystallography Open Database"}, "values": {"highest_mode_slope_cm-1_per_GPa": 4.5, "highest_mode_gruneisen_parameter": 1.06, "least_gruneisen_parameter_of_modes_from_50_cm-1": 0.96, "modes": [{"frequency_cm-1": 83, "symmetry": "Eu", "allowed_in": "infrared", "gruneisen_parameter": 2.9, "slope_cm-1_per_GPa": 4.1, "kinetic_energy_and_motion": "Ba 65%, Fe 18%, As 17%"}, {"frequency_cm-1": 94, "symmetry": "A2u", "allowed_in": "infrared", "gruneisen_parameter": 2.9, "slope_cm-1_per_GPa": 4.6, "kinetic_energy_and_motion": "Ba 65%, As 24%"}, {"frequency_cm-1": 110, "symmetry": "Eg", "allowed_in": "Raman", "gruneisen_parameter": 1.1, "slope_cm-1_per_GPa": 2.0, "kinetic_energy_and_motion": "As 63%, Fe 37%"}, {"frequency_cm-1": 186, "symmetry": "A1g", "allowed_in": "Raman", "gruneisen_parameter": 0.96, "slope_cm-1_per_GPa": 3.0, "kinetic_energy_and_motion": "As 100%"}, {"frequency_cm-1": 200, "symmetry": "B1g", "allowed_in": "Raman", "gruneisen_parameter": 1.14, "slope_cm-1_per_GPa": 3.9, "kinetic_energy_and_motion": "Fe 100%"}, {"frequency_cm-1": 232, "symmetry": "Eu", "allowed_in": "infrared", "gruneisen_parameter": 1.25, "slope_cm-1_per_GPa": 4.9, "kinetic_energy_and_motion": "Fe 54%, As 46%; stretches Fe–As"}, {"frequency_cm-1": 249, "symmetry": "Eg", "allowed_in": "Raman", "gruneisen_parameter": 1.37, "slope_cm-1_per_GPa": 5.8, "kinetic_energy_and_motion": "Fe 63%, As 37%; stretches Fe–As"}, {"frequency_cm-1": 250, "symmetry": "A2u", "allowed_in": "infrared", "gruneisen_parameter": 1.06, "slope_cm-1_per_GPa": 4.5, "kinetic_energy_and_motion": "Fe 61%, As 38%; stretches Fe–As"}], "bulk_modulus_GPa": 59, "percent_change_of_axes_for_1_percent_of_volume": {"a": 0.3, "c": 0.39}}, "measured": ["The measured highest Raman-active phonon that isn't an LO mode is 268 cm⁻¹, at 140 K, by Raman scattering, on a single crystal (Baum et al., arXiv:1806.04989, 2018).", "A measured frequency includes anharmonicity, which a harmonic one leaves out, and a mode that the measurement doesn't see can lie higher.", "Measured: bulk modulus 65.7 GPa (tetragonal ThCr2Si2-type, 300 K, high-pressure synchrotron powder XRD)."], "ground_state": {"method": "r²SCAN", "program": "dft", "energy_above_hull_meV_per_atom": 0, "magnetic_order": "antiferromagnetic"}, "notes_on_the_results": {"notes": ["In frozen waves, with the same functional and other k-points, the mode nearest to the one at 110 cm⁻¹ lies at 94, so that frequency is doubtful.", "If it's really a metal, free electrons largely hide the infrared lines.", "A separate calculation of its harmonic spectrum, by frozen waves, found no imaginary mode at its own wavevectors.", "The remaining notes are on the crystal's structure and ground state.", "Its volume ends 5% larger than in the measured structure from which it began, which is beyond the usual error.", "In its magnetic order, a distortion strains the crystal by up to 2.2%, which is averaged out in the structure that is given."]}, "run_times": {"this_property": ["r²SCAN relaxation in a fixed cell, 6 runs (10 atoms, 420 k-points, spin-polarised): from 12 s (1 step) to 22 s (3 steps) on 16 vCPUs (AMD EPYC), summing to 1.7 min.", "r²SCAN finite-difference Γ-point phonons with their ground state, 3 runs (10 atoms, 420 k-points, spin-polarised): 14 min each on 16 vCPUs (AMD EPYC), summing to 43 min.", "Together these used 12 vCPU-hours."]}}